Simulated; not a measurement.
{"formula": "Tl2Sn3S6", "space_group": "C2/m", "property": "band gap", "method": {"name": "HSE06, without phonons or spin–orbit coupling", "program": "dft", "known_error": "In our tests HSE06 closed several narrow gaps, of up to 0.3 eV, and an optical one of 0.75 eV. A zero can also be false where the real crystal has a lower symmetry."}, "notes": ["The calculation keeps the crystal's symmetry, so it could miss a gap that needs orbitals or charges to order, or atoms to pair."], "values": {"band_gap_eV": 0.0, "band_gap_with_spin_orbit_eV": null}, "structure": {"cell": {"a": 6.538, "b": 11.477, "c": 7.898, "beta": 107.35}, "sites": [["Tl", "4g", 0, 0.1695, 0], ["Sn", "2c", 0, 0, 0.5], ["Sn", "4h", 0, 0.3319, 0.5], ["S", "4i", 0.2523, 0, 0.3007], ["S", "8j", 0.2332, 0.1584, 0.6988]], "relaxed_in": "r²SCAN+rVV10", "starting_structure": "a calculated one from the Alexandria database"}, "ground_state": {"method": "r²SCAN+rVV10", "program": "dft", "energy_above_hull_meV_per_atom": 65, "band_gap_eV": 0.0, "band_gap_with_spin_orbit_eV": 0.0, "magnetic_order": "none"}, "notes_on_the_results": {"notes": ["HSE06 with spin–orbit coupling wasn't run, since so plain a metal would have no gap with it either."]}, "run_times": {"this_property": ["HSE06 single point with band energies (11 atoms, 4×4×4 k-mesh, bands at 9 k-points): 35 s on 16 vCPUs (Intel Xeon)."]}}